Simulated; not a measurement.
{"formula": "Bi2Mg4O9", "space_group": "P-3c1", "property": "point defect", "of": {"defect": "Al on Mg's site", "site": ["Mg", "4d", "1/3", "2/3", 0.0166]}, "method": {"name": "r²SCAN supercell at one k-point, searched from several starting structures in PBEsol, corrected for its size, and set against HSE06's band edges", "program": "VASP 6.6.1, with our DFT code for the band edges and the permittivity, and pydefect 0.10.1 for the correction", "known_error": "Twenty donors' levels were 0.15 eV from measured ones on average, but the seven deeper than 0.1 eV were 0.4 off and the worst 1.4; formation energies were 0.5 eV off for Schottky and Frenkel pairs, nearly all in halides, and a like calculation of neutral oxygen vacancies was 0.8 eV off."}, "notes": ["Charges from +1 to −1 were calculated, in a supercell of 120 atoms whose images lie 10.6 Å apart. There, at one mean-value k-point, away from Γ, VASP relaxed eleven defect structures with PBEsol, and then, with r²SCAN, the best at each charge that the defect held. A relaxation stops, often at its first step in the second functional, once it is predicted to gain under 4 meV more in the first or 8 meV in the second, and that gain is counted. One that runs out of steps may have up to 50 meV left. The size correction (after Kumagai and Oba) uses a static permittivity of 9.8 to 13.7 by axis. Of two sites it is on the one that is lowest at a charge of +1, by 0.25 eV in PBEsol. Its other charges were started only there, and on another site its levels may differ.", "Only the nearest neighbours are listed, so longer bonds may be left out. In such a compound of Bi, HSE06's gap may be too wide as well as too narrow, and the levels' depths err with it. The edges' error also passes into the formation energies of charged states, and of those with a shallow or localised carrier.", "The remaining notes are on the crystal's structure and ground state.", "The gap in r²SCAN is typically 20 to 30% too narrow, by our tests."], "caution": "Some of these results are doubtful; see the notes after them.", "structure": {"cell": {"a": 5.287, "c": 14.23}, "sites": [["Bi", "4c", 0, 0, 0.1406], ["Mg", "4d", "1/3", "2/3", 0.0166], ["Mg", "4d", "1/3", "2/3", 0.3124], ["O", "6f", 0.2966, 0, 0.25], ["O", "12g", 0.0298, 0.3704, 0.9163]], "relaxed_in": "r²SCAN", "starting_structure": "a calculated one from the Alexandria database"}, "values": {"host_band_gap_eV": 2.85, "stable_charges": [1, 0], "further_charges_may_be_stable": true, "transition_levels": [{"charges": "+1/0", "above_valence_band_eV": null, "below_conduction_band_eV": null}], "formation_energy_with_fermi_level_at_valence_band_top_eV": {"+1": -1.59, "0": null}, "formation_energy_with_fermi_level_in_mid_gap_eV": -0.16, "growth_for_these_energies": {"chemical_potentials_from_elements_at_0_K_eV": {"Al": -8.24, "Mg": -5.83}, "in_equilibrium_with": ["solid MgO from the Materials Project", "solid Bi₄O₇ from the Materials Project", "solid MgAl₂O₄ from the Materials Project"]}}, "ground_state": {"method": "r²SCAN", "program": "our DFT code", "energy_above_hull_meV_per_atom": 0, "magnetic_order": "none"}, "notes_on_the_results": {"notes": ["Aligned by the mean electrostatic potential, HSE06's valence-band top lies 0.82 eV below r²SCAN's, and its conduction-band bottom 0.22 eV above r²SCAN's, whose gap is 1.81 eV with the supercell's settings. These values leave out spin–orbit coupling, which widens the ground state's gap by 0.04 eV. Unless it is said below, a deep level stays put while those edges move, so its depth changes by that edge's shift.", "The level (+1/0) isn't settled: at a charge of 0, the search for a trapped electron found only one that has at most a quarter of its orbital on any one atom, and whose depth this method can't give. Such a carrier can still be a small polaron that one atom shares with its neighbours. By r²SCAN or r²SCAN+rVV10, with the self-interaction taken out, most that we examined had over two thirds of their orbital on seven atoms. It isn't known whether the defect can turn negative.", "At a charge of +1, it has 6 O at 1.93 to 1.99 Å, where Mg had 6 O at 2.06 to 2.13 Å.", "By these energies the crystal can't form from O₂ at 1000 K and 1 bar (−1.10 eV for O), so the growth that needs the least of that gas is taken, whether or not it is the best.", "At a charge of −1 the extra electrons spread widely from each of the search's usual starting structures that settled in PBEsol, whose conduction band lies too low. So four distorted starting structures were relaxed again at a k-point where that band lies 0.49 eV higher. None gave a settled structure with those electrons localised in the gap. A DX centre isn't ruled out.", "These further numbers aren't settled. At a charge of 0 the search for a trapped electron found one that is bound by 0.30 eV, but only 22% of it lies on its leading atom. The distortion that traps the electron costs 0.79 eV, so that its light would peak at 1.76 eV.", "These numbers aren't settled, and are only for information. With the Fermi level at the valence-band top, the formation energy came out at 1.22 eV or less at a charge of 0. A bound isn't a run's energy, but that of the next charge with a weakly bound carrier added.", "With the Fermi level less than 1.59 eV above the valence-band top its energy is below zero, so it would form until it had pushed the Fermi level back."]}, "run_times": {"this_property": ["Our DFT code, HSE06 single point with band energies (30 atoms, 36 k-points, bands at 1 k-point): 78 s on 16 vCPUs (AMD EPYC).", "Our DFT code, r²SCAN single point with band energies (30 atoms, 72 k-points, bands at 4 k-points): 20 s on 4 vCPUs (AMD EPYC).", "Our DFT code, r²SCAN DFPT Γ-point phonons, permittivity and Born charges with their ground state (30 atoms, 50 k-points, further k-points of its own for the field's response): 2.0 min on 16 vCPUs (AMD EPYC).", "pydefect, finite-size charge corrections, 14 runs: 2 to 5 s each on 4 vCPUs, summing to 43 s.", "Its runs, timed or not, include those on the perfect crystal, and any on an element, but not those behind its hull of competing phases."]}}